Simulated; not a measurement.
{"formula": "CdF2", "space_group": "Fm-3m", "property": "relaxed structure and ground state", "method": {"name": "HSEsol", "program": "dft", "in_general": "The crystal is relaxed with density functional theory in a plane-wave PAW code, using HSEsol, a hybrid of PBEsol with a quarter of exact exchange at short range, with spin. DFT starts from a learned potential's guess (PET-MAD or PET-OMat) where that lies near the starting structure, and from the starting structure too where the guess goes far. A few collinear magnetic orders are tried wherever a moment survives, and the relaxation keeps the starting symmetry unless such an order lowers it. All this is at 0 K, for perfectly ordered crystals, without zero-point energy, spin–orbit coupling, a Hubbard U or long-range dispersion forces. Here r²SCAN relaxes each crystal first and searches its magnetic orders. HSEsol then relaxes it again on a coarser k-mesh, and its energy is corrected to the usual mesh by the change that r²SCAN shows between the two. In HSE06, where we tested it, that leaves an error of about 2 meV per atom in an insulator, and up to 20 in a metal. Where both functionals give a crystal no moments and a gap of over 0.15 eV, and r²SCAN shows that the coarser mesh displaces its structure, that is corrected in the same way.", "caveats": ["HSEsol keeps HSE06's screening length, which HSE06's authors chose partly by its agreement with 13 solids' measured band gaps, and this crystal may have been among them."]}, "values": {"volume_Å3_per_atom": 12.73, "density_g_per_cm3": 6.54, "formation_energy_eV_per_atom": -2.323, "band_gap_eV": 5.14, "least_direct_gap_eV": 5.69, "magnetic_order": "none"}, "structure": {"cell": {"a": 5.345}, "sites": [["Cd", "4a", 0, 0, 0], ["F", "8c", 0.25, 0.25, 0.25]], "relaxed_in": "HSEsol", "starting_structure": "a measured one from the Crystallography Open Database", "before_relaxation": {"space_group": "Fm-3m", "cell": {"a": 5.388}, "sites": [["Cd", "4a", 0, 0, 0], ["F", "8c", 0.25, 0.25, 0.25]]}}, "measured": ["Measured at an unlisted temperature: a = 5.388 Å (Wyckoff, Crystal Structures, volume 1, 1963; COD 9009006). The relaxed volume is 2.4% smaller."], "notes_on_the_results": {"notes": ["Relaxed CdF₂: space group Fm-3m, 3 atoms in the primitive cell, 12.73 Å³ per atom, 6.54 g/cm³", "Neighbours: Cd has 8 F at 2.31 Å [CdF₈ cube]. F has 4 Cd at 2.31 Å. The shortest Cd–Cd distance is 3.78 Å.", "Formation energy: −2.323 eV per atom, from hcp Cd (space group P6_3/mmc) and F₂ molecules.", "Magnetism: no moments.", "r²SCAN had relaxed the crystal to 13.04 Å³ per atom.", "Band gap (HSEsol): 5.14 eV, indirect, from W to Γ. The least direct gap is 5.69 eV, at Γ. On this structure r²SCAN's gap is 3.88 eV, and its least direct gap is 4.36 eV."]}, "run_times": {"this_calculation": ["r²SCAN single point, 4 runs (3 atoms): from 1 s to 4 s (both of those: 1,024 k-points) on 4 vCPUs (Intel Xeon), summing to 8 s.", "r²SCAN relaxation (3 atoms, 6×6×6 k-mesh, 3 steps): 2 s on 4 vCPUs (Intel Xeon).", "HSEsol relaxation (3 atoms, 4×4×4 k-mesh, 4 steps): 6 s on 16 vCPUs (Intel Xeon).", "r²SCAN single point with band energies, 2 runs (3 atoms, 6×6×6 k-mesh): 4 s (bands at 68 k-points) and 4 s (bands at 15 k-points) on 4 vCPUs (Intel Xeon).", "HSEsol single point with band energies (3 atoms, 5×5×5 k-mesh, bands at 1 k-point): 9 s on 16 vCPUs (Intel Xeon).", "Together these used 5.2 vCPU-minutes."]}}